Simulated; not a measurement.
{"formula": "SrMnGe", "space_group": "P4/nmm", "property": "band gap and magnetic moments under pressure", "method": {"name": "r²SCAN+rVV10, from cells of slightly less and more volume with the shape and atoms relaxed, at 0 K", "program": "dft", "known_error": "In our tests of r²SCAN on nine mostly stiff crystals without moments, the gap's dE/d ln V was on average 1.0 eV from the measured one and its dE/dP 7 meV per GPa, though a soft crystal's error per GPa can be many times that, and those tests say nothing of a magnet's slopes."}, "notes": ["The remaining notes are on the crystal's structure and ground state.", "A crystal with this formula and space group has been made, but this one began from another, predicted structure, and needn't have the same arrangement of atoms.", "r²SCAN+rVV10 can choose the wrong magnetic order, or give one to a crystal that really has none."], "caution": "The crystal's structure or ground state is in some doubt; see the notes after the results.", "structure": {"origin_choice": 2, "cell": {"a": 4.378, "c": 7.426}, "sites": [["Sr", "2c", 0.25, 0.25, 0.3306], ["Mn", "2a", 0.75, 0.25, 0], ["Ge", "2c", 0.25, 0.25, 0.7976]], "relaxed_in": "r²SCAN+rVV10", "starting_structure": "a guess, made by putting other elements into a structure that a learned potential had relaxed, and scaling its cell"}, "values": {"gap_slope_with_pressure_meV_per_GPa": -40.8, "gap_slope_with_log_volume_eV": 1.98, "least_direct_gap_slope_with_log_volume_eV": 1.89, "log_moment_slope_with_log_volume": 0.25, "hydrostatic_bulk_modulus_GPa": 48.5}, "ground_state": {"method": "r²SCAN+rVV10", "program": "dft", "energy_above_hull_meV_per_atom": 0, "band_gap_eV": 0.07, "magnetic_order": "antiferromagnetic"}, "notes_on_the_results": {"notes": ["With 1% less and more volume (steps of 0.01 in ln V), and the shape and atoms relaxed, in the same magnetic order, the pressure changes by +0.50 and −0.47 GPa, which is a bulk modulus of 48.5 GPa. Each 1% of volume changes a by 0.27% and c by 0.46%.", "The r²SCAN+rVV10 gap changes by −20 meV when squeezed and by +20 meV when stretched, so dE/d ln V is 1.98 eV and dE/dP is −40.8 meV per GPa.", "The least direct gap changes by −19 meV when squeezed and by +19 meV when stretched, so its dE/d ln V is 1.89 eV and its dE/dP is −38.9 meV per GPa.", "The integral of the spin density's size, which is 1.54 μB per atom, changes by −0.25% when squeezed and by +0.24% when stretched, so d ln m/d ln V is 0.25.", "The remaining notes are on the crystal's structure and ground state.", "The crystal's relaxation moved far from the starting structure.", "The crystal's strongest bonds, judged by their lengths, formed layers before its relaxation, and now form a three-dimensional network.", "Calculated moments can open a gap as narrow as this crystal's in one that is really a metal, as r²SCAN's do in TaSe₂, though a real gap may also be wider."]}, "run_times": {"this_property": ["r²SCAN+rVV10 relaxation in a fixed cell, 5 runs (12 atoms, 324 k-points, spin-polarised): from 10 s (1 step) to 32 s (4 steps) on 16 vCPUs (AMD EPYC), summing to 1.7 min.", "r²SCAN+rVV10 single point with band energies, 2 runs (12 atoms, 324 k-points, bands at 102 k-points, spin-polarised): 24 to 25 s each on 16 vCPUs (AMD EPYC).", "Together these used 40 vCPU-minutes."]}}